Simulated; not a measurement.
{"formula": "Cs2PdH2", "space_group": "Pnnm", "property": "effective masses", "method": {"name": "r²SCAN+rVV10 without spin–orbit coupling or phonons, as the bare bands' conductivity masses, averaged over each edge's carriers at 300 K", "program": "The DFT code and BoltzTraP2 26.3.1", "known_error": "We have no test on bands as narrow as its holes', whose masses depend strongly on the functional, and whose real carriers often hop as small polarons, while in our tests the electrons' masses of 12 semiconductors were 8% off HSE06's."}, "notes": ["A carrier's mass is the harmonic mean over directions.", "The distance to the next band is the least at one k-point, among the states within 0.1 eV of the edge.", "Coordinates of k are in the reciprocal axes of the conventional cell.", "The remaining notes are on the crystal's structure and ground state.", "The gap in r²SCAN+rVV10 is typically 20 to 30% too narrow, by our tests."], "values": {"electron_mass_mₑ": 0.62, "electron_masses_by_direction_mₑ": {"along b": 0.59, "along c": 0.63, "along a": 0.64}, "electron_density_of_states_mass_mₑ": 1.5, "effective_density_of_conduction_states_at_300_K_per_cm3": 4.7e+19, "conduction_bottom_at": "near k = (0.33, 0, 0.33)", "distance_to_the_next_conduction_band_eV": 0.22, "hole_mass_mₑ": 3.8, "hole_masses_by_direction_mₑ": {"along b": 2.1, "along a": 6.5, "along c": 6.7}, "hole_density_of_states_mass_mₑ": 5.9, "effective_density_of_valence_states_at_300_K_per_cm3": 3.6e+20, "valence_top_at": "Γ", "distance_to_the_next_valence_band_eV": 0.02}, "structure": {"cell": {"a": 6.09, "b": 8.265, "c": 6.064}, "sites": [["Cs", "4g", 0.4515, 0.2522, 0], ["Pd", "2a", 0, 0, 0], ["H", "4g", 0.0569, 0.8017, 0]], "relaxed_in": "r²SCAN+rVV10", "starting_structure": "a calculated one from the Alexandria database"}, "ground_state": {"method": "r²SCAN+rVV10", "program": "dft", "energy_above_hull_meV_per_atom": 26, "magnetic_order": "none"}, "notes_on_the_results": {"notes": ["The remaining notes are on the crystal's structure and ground state.", "The crystal's relaxation began in space group P2_1/c with 10 atoms in the primitive cell, and ended within 0.03 Å of the higher symmetry of space group Pnnm.", "Started from a learned potential's guess instead, DFT relaxes the crystal into another form, with space group Pnnm and 31.42 Å³ per atom, which is 5 meV per atom lower.", "The crystal lies 26 meV per atom above another structure of this formula, one built by analogy with a form of Na₂PdH₂, in space group I4/mmm."]}, "run_times": {"this_property": ["r²SCAN+rVV10 single point with band energies, 6 runs (10 atoms, 36 k-points): from 8 s (bands at 180 k-points) to 15 s (bands at 252 k-points) on 16 vCPUs, summing to 68 s.", "r²SCAN+rVV10 single point with band energies (10 atoms, 36 k-points, bands at 1 k-point): 11 s on 4 vCPUs (Intel Xeon).", "BoltzTraP2, band interpolation and Boltzmann transport (10 atoms, 4 bands, 741 irreducible k-points): 29 s on 4 vCPUs (AMD EPYC).", "Together these used 21 vCPU-minutes."]}}